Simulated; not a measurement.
{"formula": "K2NaMnO4", "space_group": "Fddd", "property": "a calculation that gave no result", "of": {"calculation": "magnetocrystalline anisotropy", "settings": {"functional": "r2SCAN", "self-consistent": false}}, "method": {"name": "magnetocrystalline anisotropy, for the crystal as relaxed in r²SCAN+U (U = 1.7 eV on Mn)", "program": "dft"}, "notes": ["The remaining notes are on the crystal's structure and ground state.", "In our tests on oxides, the gap in r²SCAN with a U missed measured ones by 0.5 eV on average, and was about as often too wide as too narrow.", "r²SCAN+U can choose the wrong magnetic order, or give one to a crystal that really has none."], "caution": "The crystal's structure or ground state is in some doubt; see the notes after the results.", "structure": {"origin_choice": 2, "cell": {"a": 10.355, "b": 11.293, "c": 17.022}, "sites": [["K", "16e", 0.3052, 0.125, 0.125], ["K", "16g", 0.125, 0.125, 0.5148], ["Na", "16g", 0.125, 0.125, 0.283], ["Mn", "16f", 0.125, 0.3819, 0.125], ["O", "32h", 0.0066, 0.03, 0.3811], ["O", "32h", 0.1157, 0.2947, 0.2058]], "relaxed_in": "r²SCAN+U (U = 1.7 eV on Mn)", "starting_structure": "a calculated one from the Materials Project"}, "ground_state": {"method": "r²SCAN+U", "program": "dft", "energy_above_hull_meV_per_atom": 0, "magnetic_order": "antiferromagnetic", "kind_of_order_is_decided_in_this_method": false}, "notes_on_the_results": {"notes": ["The anisotropy is not settled, since the spins' response to spin–orbit coupling comes out unstable. An unstable response may be the method's fault, or the calculated collinear order may be no minimum.", "The remaining notes are on the crystal's structure and ground state.", "The magnetic order is undecided, since the lowest states are too close to rank with confidence.", "The gap depends on the order: in r²SCAN+U and on the same k-points, another state, with a net moment of 2.0 μB per formula unit, has a gap that is 0.32 eV narrower."]}, "run_times": {"this_calculation": ["r²SCAN single point with force-theorem magnetic anisotropy, stopped by an error, 3 runs (32 atoms, 3×3×3 k-mesh, spin-polarised): 70 s to 1.7 min each on 16 vCPUs (AMD EPYC), summing to 4.1 min."]}}